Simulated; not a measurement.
{"formula": "Ti2O2F3", "space_group": "Cc", "property": "band gap", "method": {"name": "HSE06, without phonons or spin–orbit coupling", "program": "dft", "known_error": "In our tests on seven magnetic oxides of Ti or V, HSE06's gap was 0.9 to 2.2 eV wider than the measured one."}, "notes": ["Those differ slightly, which adds to the error of any difference between the runs, and can by itself fail a check.", "The least direct gap is taken within one spin.", "HSE06's band edges were sought on its k-mesh, at points where the ground state's bands lie at or near their edges, and where its own levels pointed to a narrower gap. So a place that symmetry doesn't fix is usually taken from those bands, and is only rough.", "HSE06 can hold up moments and open a false gap in a compound that is really a metal, as many with one d electron or a mixed valence are.", "Coordinates of k are in the reciprocal axes of the conventional cell.", "The remaining notes are on the crystal's structure and ground state.", "r²SCAN+U can choose the wrong magnetic order, or give one to a crystal that really has none.", "A U can give moments to a compound with one d electron that really has none, as it does the metal SrVO₃, and VO₂, whose ions really pair.", "With a U, an order of the d orbitals can distort a crystal far more than it really does."], "caution": "The crystal's structure or ground state is in some doubt; see the notes after the results.", "structure": {"cell": {"a": 12.618, "b": 4.791, "c": 5.479, "beta": 103.46}, "sites": [["Ti", "4a", 0, 0.2353, 0], ["Ti", "4a", 0.1934, 0.2601, 0.4136], ["O", "4a", 0.0426, 0.0611, 0.3215], ["O", "4a", 0.1334, 0.4304, 0.0664], ["F", "4a", 0.2403, 0.0659, 0.7466], ["F", "4a", 0.3487, 0.3889, 0.4541], ["F", "4a", 0.447, 0.0558, 0.188]], "relaxed_in": "r²SCAN+U (U = 1.4 eV on Ti)", "starting_structure": "a guess, made by putting other elements into another crystal's structure, and relaxing or resizing it with learned potentials"}, "values": {"band_gap_eV": 1.4, "gap_type": "indirect", "valence_top_at": "near k = (0, 0.44, 0)", "conduction_bottom_at": "zone-boundary point k = (1, 0, 0)", "least_direct_gap_eV": 1.49, "least_direct_gap_at": "zone-boundary point k = (1, 0, 0)", "sizes_of_the_largest_moments_within_atomic_spheres_μB": {"Ti": 0.66}}, "ground_state": {"method": "r²SCAN+U", "program": "dft", "energy_above_hull_meV_per_atom": 15, "band_gap_eV": 0.66, "magnetic_order": "ferromagnetic", "kind_of_order_is_decided_in_this_method": false}, "notes_on_the_results": {"notes": ["Both edges belong to the majority spin.", "The remaining notes are on the crystal's structure and ground state.", "The crystal's relaxation began in space group P-1 with 14 atoms in the primitive cell, and didn't keep that symmetry.", "The magnetic order is undecided, since the lowest states are too close to rank with confidence."]}, "run_times": {"this_property": ["HSE06 single point with band energies (14 atoms, 48 k-points, bands at 6 k-points, spin-polarised): 90 s on 16 vCPUs (Intel Xeon).", "PBEsol+U single point (14 atoms, 15 k-points, spin-polarised): 18 s on 4 vCPUs (Intel Xeon).", "PBEsol+U single point (14 atoms, 15 k-points, spin-polarised): 9 s on 16 vCPUs (Intel Xeon).", "PBEsol+U search for the lowest filling of the orbitals (14 atoms, 15 k-points, spin-polarised, light settings): 57 s on 4 vCPUs (Intel Xeon).", "HSE06 single point with band energies (14 atoms, 48 k-points, bands at 6 k-points, spin-polarised): 8.4 min on 16 vCPUs (Intel Xeon).", "Together these used 2.8 vCPU-hours."]}}